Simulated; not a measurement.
{"formula": "Nb2WMn", "space_group": "P4/mmm", "property": "orbital make-up of the electronic states", "method": {"name": "r²SCAN, with Löwdin's projections of the states", "program": "our DFT code", "known_error": "In our tests on 61 crystals, our DFT code and VASP agreed within 0.05 eV on a centre and 1 point on a share nine times in ten, but another choice of orbitals often changes a share by 10 to 60% of itself, and typically moves a centre by 0.1 eV, or by 0.3 for an early metal's d and 0.7 for a metal's p."}, "notes": ["Our DFT code projects the states on free atoms' orbitals, made orthogonal by Löwdin's method, and our own script averages over energy, so counts and shares are approximate.", "A shell's centre is the mean energy of the middle 80% of its filled states, over all its element's atoms, and its marks are the means around their 10% and 90% points. Its count includes its share of the bonds, so a formally empty shell has one too.", "Energies are from the Fermi level, and states are counted down to −12 eV, or −17 for Nb 4d and W 5d. A shell may have gaps between its marks, so its centre is a mean and needn't be a level. Weight in a distant band can pull a mark far out, and the centre too.", "Densities of states are of both spins, and are converged to about 5%, except beside narrow peaks and in dips. Those at the Fermi level are averaged over about 0.1 eV, so beside a steep edge they take in its tail.", "The rest of the states lies in shells that aren't named, such as most elements' outer s, or in no orbital, as between the atoms. Most metals' empty p shells aren't projected on, so their neighbours' counts and shares take in part of that weight.", "These states are calculated without spin–orbit coupling, which would split W 5d.", "The remaining notes are on the crystal's structure and ground state.", "r²SCAN can give a metal moments that are too large, or that the real one lacks, and can choose the wrong order."], "values": {"filled_shells": {"Nb 4d": {"electrons_per_atom": 4.3, "centre_eV": -2.41, "lower_mark_eV": -4.3, "upper_mark_eV": -0.7}, "W 5d": {"electrons_per_atom": 5.0, "centre_eV": -2.34, "lower_mark_eV": -4.2, "upper_mark_eV": -0.8}, "Mn 3d": {"electrons_per_atom": 5.7, "centre_eV": -2.42, "lower_mark_eV": -3.9, "upper_mark_eV": -0.8}}, "states_at_the_fermi_level_per_eV_per_atom": 0.61, "mean_states_per_eV_per_atom_in_ranges_from_the_fermi_level": {"−1.5 to 0 eV": 1.04, "−0.3 to 0 eV": 0.53, "0 to 0.3 eV": 0.92, "0 to 1.5 eV": 0.8}, "shares_at_the_fermi_level_percent": {"Nb 4d": 41, "Mn 3d": 28, "W 5d": 15, "the rest": 16}, "states_at_the_fermi_level_per_eV_per_atom_of_its_element": {"Nb 4d": 0.5, "W 5d": 0.36, "Mn 3d": 0.67}}, "structure": {"cell": {"a": 4.506, "c": 3.189}, "sites": [["Nb", "2e", 0, 0.5, 0.5], ["W", "1a", 0, 0, 0], ["Mn", "1c", 0.5, 0.5, 0]], "relaxed_in": "r²SCAN", "starting_structure": "a calculated one from the Alexandria database"}, "ground_state": {"method": "r²SCAN", "program": "our DFT code", "energy_above_hull_meV_per_atom": 80, "magnetic_order": "antiferromagnetic"}, "notes_on_the_results": {"notes": ["Within 1.5 eV of the Fermi level the density of states, per eV and atom and averaged over about 0.1 eV, is highest (1.74) at −1.35 eV. Within 1.5 eV of the Fermi level it is lowest (0.52) at −0.15 eV."]}, "run_times": {"this_property": ["Our DFT code, r²SCAN single point with density of states (8 atoms, 396 k-points, 2,541-point k-mesh for the density of states, spin-polarised): 23 s on 16 vCPUs (Intel Xeon)."]}}